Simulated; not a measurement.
{"formula": "MgZnSe2", "space_group": "Pna2_1", "property": "point defect", "of": {"defect": "Al on Mg's site"}, "method": {"name": "r²SCAN+rVV10 supercell at one k-point, searched from several starting structures in PBEsol, corrected for its size, and set against HSE06's band edges", "program": "VASP 6.6.1, with our DFT code for the band edges and the permittivity, and pydefect 0.10.1 for the correction"}, "notes": ["Charges from +1 to −1 were calculated, in a supercell of 48 atoms whose images lie 9.7 Å apart. There, at one mean-value k-point, away from Γ, VASP relaxed ten defect structures with PBEsol, and then, with r²SCAN+rVV10, the best at each charge that the defect held. A relaxation stops, often at its first step in the second functional, once it is predicted to gain under 4 meV more in the first or 8 meV in the second, and that gain is counted. One that runs out of steps may have up to 50 meV left. The size correction (after Kumagai and Oba) uses a static permittivity of 7.7 to 8.1 by axis.", "The remaining notes are on the crystal's structure and ground state.", "The gap in r²SCAN+rVV10 is typically 20 to 30% too narrow, by our tests."], "caution": "Some of these results are doubtful; see the notes after them.", "structure": {"cell": {"a": 7.081, "b": 8.201, "c": 6.677}, "sites": [["Mg", "4a", 0.0867, 0.1235, 0], ["Zn", "4a", 0.0802, 0.6258, 0.0021], ["Se", "4a", 0.0743, 0.6182, 0.3691], ["Se", "4a", 0.0912, 0.1324, 0.3847]], "relaxed_in": "r²SCAN+rVV10", "starting_structure": "a calculated one from the Alexandria database"}, "values": {"host_band_gap_eV": 3.12, "stable_charges": [1, 0], "transition_levels": [{"charges": "+1/0", "above_valence_band_eV": 3.08, "below_conduction_band_eV": 0.04, "kind": "shallow donor"}], "formation_energy_with_fermi_level_at_valence_band_top_eV": {"+1": -1.81, "0": 1.27, "-1": 4.76}, "formation_energy_with_fermi_level_in_mid_gap_eV": -0.25, "growth_for_these_energies": {"favours_the_defect": "most", "chemical_potentials_from_elements_at_0_K_eV": {"Al": -0.1, "Mg": -1.29}, "in_equilibrium_with": ["the phases into which the crystal would decompose, in its place", "elemental Zn", "solid MgSe from the Materials Project", "solid ZnSe from the Materials Project", "solid ZnAl₂Se₄ from the Materials Project"]}}, "ground_state": {"method": "r²SCAN+rVV10", "program": "our DFT code", "energy_above_hull_meV_per_atom": 24, "magnetic_order": "none"}, "notes_on_the_results": {"notes": ["Aligned by the mean electrostatic potential, HSE06's valence-band top lies 0.33 eV below r²SCAN+rVV10's, and its conduction-band bottom 0.15 eV above r²SCAN+rVV10's, whose gap is 2.64 eV with the supercell's settings. Unless it is said below, a deep level stays put while those edges move, so its depth changes by that edge's shift.", "The level (+1/0) is shallow: no deeper state of its electron was found by a search that began in PBEsol, and a hydrogen-like model with a calculated band mass of 0.18 free-electron masses binds it by roughly 0.041 eV. No negative state was found to be stable in the gap (though the crossing (+1/−1) lies only 0.16 eV inside the conduction band).", "At a charge of +1, it has 4 Se at 2.42 Å, where Mg had 4 Se at 2.56 Å.", "At a charge of −1 it or the atoms near it can rearrange, but the best such structure that was found misses being stable by 0.36 eV where it comes nearest: it has 3 Se at 2.52 to 2.61 Å, 1 Mg at 2.83 Å and 1 Zn at 2.94 Å, where Mg had 4 Se at 2.56 Å (of which 1 Se is now 3.87 Å away), and lies 1.5 Å off the site.", "These energies put the crystal 24 meV per atom above its competing phases of other formulas, which is within the functional's error, so it is taken as level with them, which narrows the chemical potentials' range or fixes them.", "With the Fermi level less than 1.81 eV above the valence-band top its energy is below zero, so it would form until it had pushed the Fermi level back.", "Only the nearest neighbours are listed, so longer bonds may be left out. HSE06 often makes so wide a gap too narrow, by a few tenths of an eV or, in the widest, by over 2 eV, so levels may lie further from one edge or both than is given, and one just inside the true gap may be missed. The edges' error also passes into the formation energies of charged states, and of those with a shallow or localised carrier."], "on_the_method": {"known_error": "Twenty donors' levels were 0.15 eV from measured ones on average, but the seven deeper than 0.1 eV were 0.4 off and the worst 1.4; formation energies were 0.5 eV off for Schottky and Frenkel pairs, nearly all in halides, and a like calculation of neutral oxygen vacancies was 0.8 eV off."}}, "run_times": {"this_property": ["Our DFT code, r²SCAN single point, 2 runs (16 atoms): 19 s (36 k-points) and 34 s (96 k-points) on 4 vCPUs (AMD EPYC).", "Our DFT code, r²SCAN single point with band energies (16 atoms, 36 k-points, bands at 72 k-points): 19 s on 16 vCPUs (AMD EPYC).", "Our DFT code, r²SCAN single point with band energies (16 atoms, 36 k-points, bands at 5 k-points): 22 s on 4 vCPUs (AMD EPYC).", "Our DFT code, HSE06 single point (16 atoms, 36 k-points): 2.2 min on 16 vCPUs (AMD EPYC).", "Our DFT code, r²SCAN single point with band energies (16 atoms, 54 k-points, bands at 4 k-points): 27 s on 4 vCPUs (AMD EPYC).", "Our DFT code, r²SCAN DFPT Γ-point phonons, permittivity and Born charges with their ground state (16 atoms, 48 k-points, further k-points of its own for the field's response): 2.1 min on 16 vCPUs (AMD EPYC).", "pydefect, finite-size charge corrections, 14 runs: 3 to 5 s each on 4 vCPUs (AMD EPYC), summing to 55 s.", "Its runs, timed or not, include those on the perfect crystal, and any on an element, but not those behind its hull of competing phases."]}}